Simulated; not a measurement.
{"formula": "Si2Te2I", "space_group": "P-1", "property": "orbital make-up of the electronic states", "method": {"name": "r²SCAN+rVV10, with Löwdin's projections of the states", "program": "our DFT code", "known_error": "In our tests on 61 crystals, our DFT code and VASP agreed within 0.05 eV on a centre and 1 point on a share nine times in ten, but another choice of orbitals often changes a share by 10 to 60% of itself, and typically moves a centre by 0.1 eV, or by 0.3 for an early metal's d and 0.7 for a metal's p."}, "notes": ["Our DFT code projects the states on free atoms' orbitals, made orthogonal by Löwdin's method, and our own script averages over energy, so counts and shares are approximate.", "A shell's centre is the mean energy of the middle 80% of its filled states, over all its element's atoms, and its marks are the means around their 10% and 90% points. Its count includes its share of the bonds, so a formally empty shell has one too.", "Energies are from the valence-band top, and states are counted down to −17 eV. A shell may have gaps between its marks, so its centre is a mean and needn't be a level. Weight in a distant band can pull a mark far out, and the centre too.", "The shares of the highest filled and the lowest empty state are means over any states that are degenerate with them. Those within 0.3 eV can differ, since a flatter band nearby can outweigh that state.", "The rest of the states lies in shells that aren't named, such as most elements' outer s, or in no orbital, as between the atoms.", "These states are calculated without spin–orbit coupling, which would split I 5p and Te 5p.", "The remaining notes are on the crystal's structure and ground state.", "The gap in r²SCAN+rVV10 is typically 20 to 30% too narrow, by our tests."], "structure": {"cell": {"a": 6.863, "b": 7.451, "c": 7.976, "alpha": 103.97, "beta": 89.78, "gamma": 115.48}, "sites": [["Si", "2i", 0.0275, 0.226, 0.0437], ["Si", "2i", 0.3429, 0.5212, 0.038], ["Te", "2i", 0.0918, 0.0396, 0.2464], ["Te", "2i", 0.2618, 0.6816, 0.8222], ["I", "2i", 0.4273, 0.7249, 0.3459]], "relaxed_in": "r²SCAN+rVV10", "starting_structure": "a calculated one from the Alexandria database"}, "values": {"filled_shells": {"Si 3p": {"electrons_per_atom": 2.6, "centre_eV": null, "lower_mark_eV": null, "upper_mark_eV": -1.9}, "Te 5s": {"electrons_per_atom": 1.8, "centre_eV": -10.77, "lower_mark_eV": -12.7, "upper_mark_eV": -5.3}, "Te 5p": {"electrons_per_atom": 4.2, "centre_eV": -2.34, "lower_mark_eV": -5.6, "upper_mark_eV": -0.6}, "I 5p": {"electrons_per_atom": 5.2, "centre_eV": -2.65, "lower_mark_eV": -5.0, "upper_mark_eV": -1.4}}, "shares_within_0.3_eV_of_the_valence_band_top_percent": {"Te 5p": 71, "Si 3p": 15, "I 5p": 7, "the rest": 6}, "shares_within_0.3_eV_of_the_conduction_band_bottom_percent": {"Te 5p": 37, "Si 3p": 21, "I 5p": 5, "Te 5s": 2, "the rest": 35}, "shares_of_the_highest_filled_state_percent": {"Te 5p": 68, "Si 3p": 17, "I 5p": 9, "the rest": 6}, "shares_of_the_lowest_empty_state_percent": {"Te 5p": 41, "Si 3p": 12, "I 5p": 8, "the rest": 38}}, "ground_state": {"method": "r²SCAN+rVV10", "program": "our DFT code", "energy_above_hull_meV_per_atom": 37, "magnetic_order": "none"}, "notes_on_the_results": {"notes": ["Part of Si 3p lies far down, among the s bands, which pull its lower mark down to −11.3 eV, and can pull its centre too, which comes out at −4.73 eV, so neither is given as a value."]}, "run_times": {"this_property": ["Our DFT code, r²SCAN+rVV10 single point with density of states (10 atoms, 4×4×4 k-mesh, 648-point k-mesh for the density of states): 54 s on 16 vCPUs (Intel Xeon)."]}}